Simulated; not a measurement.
{"formula": "Rb2HgTiS4", "space_group": "Fddd", "property": "band gap", "method": {"name": "HSE06, without phonons or spin–orbit coupling, but for the values that name the coupling", "program": "dft", "known_error": "In our tests on 150 semiconductors to which it gave 1 to 4 eV, HSE06 missed the measured gap by 0.3 eV on average, and was up to about 1 eV too narrow in ionic ones."}, "notes": ["HSE06's band edges were sought on its k-mesh, at points where the ground state's bands lie at or near their edges, and where its own levels pointed to a narrower gap. So a place that symmetry doesn't fix is usually taken from those bands, and is only rough.", "The change that spin–orbit coupling makes to the gap is from HSE06 made self-consistent with it.", "Coordinates of k are in the reciprocal axes of the conventional cell."], "structure": {"origin_choice": 2, "cell": {"a": 5.889, "b": 13.465, "c": 23.457}, "sites": [["Rb", "16g", 0.125, 0.125, 0.3029], ["Hg", "8a", 0.125, 0.125, 0.125], ["Ti", "8b", 0.125, 0.125, 0.625], ["S", "32h", 0.0918, 0.2739, 0.8189]], "relaxed_in": "r²SCAN+rVV10", "starting_structure": "a calculated one from the Alexandria database"}, "values": {"band_gap_eV": 3.04, "gap_type": "indirect", "valence_top_at": "near k = (0.56, 0.01, 0.1)", "conduction_bottom_at": "Γ", "least_direct_gap_eV": 3.07, "least_direct_gap_at": "near k = (0.52, 0.01, 0.01)", "band_gap_with_spin_orbit_eV": 3.03, "least_direct_gap_with_spin_orbit_eV": 3.07}, "ground_state": {"method": "r²SCAN+rVV10", "program": "dft", "energy_above_hull_meV_per_atom": 50, "band_gap_eV": 2.3, "band_gap_with_spin_orbit_eV": 2.29, "magnetic_order": "none"}, "run_times": {"this_property": ["HSE06 single point with band energies, 2 runs (16 atoms): 15 s (24 k-points, bands at 4 k-points) and 17 s (12 k-points, bands at 2 k-points) on 16 vCPUs.", "HSE06+SOC single point with band energies (16 atoms, 12 k-points, bands at 2 k-points): 1.9 min on 32 vCPUs (Intel Xeon).", "Together these used 71 vCPU-minutes."]}}